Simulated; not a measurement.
{"material": "amorphous SiO₂/largely crystalline HfO₂ with an oxide layer of 75% Ho and 25% Ti", "family": "dipole layers between amorphous silica and largely crystalline hafnia", "design": {"dopant": "Ti", "codopant": "Ho", "share": 75}, "added_cations_1e14_per_cm2": {"Ho": 5.44, "Ti": 1.81}, "method": "Learned potentials made this structure. NEP89 quenched the two films, and PET-MAD relaxed them, and then, with every mass set to 25 u, melted the middle of the stack at 5000 K, held it at 3200 K for 4.5 ps, cooled it to 1400 K in 9 ps and then to 100 K, and relaxed it. r²SCAN in our DFT code at 500 eV (PAW, Γ point, dipole correction) then relaxed it for up to 12 steps, towards 0.12 eV/Å. Atoms tagged 0 stayed where the potentials put them, and those tagged 2 moved as one body. The undoped stacks' and crystalline oxides' values were calculated beforehand in our DFT code, with the same PAW files. A threshold shift is the vacuum step of a blank, which is the same stack with a layer of HfO₂, less this stack's. The learned potential is poor for open 4f shells, so it melted Y in place of Ho, and only the DFT relaxation tells the two apart. There Ho is trivalent, with its 4f electrons held in the core, so their levels are left out of the gap.", "check_against_measurements": "This method missed its check: for six elements, differences between mean shifts were 0.32 V off, where 0.25 was allowed and predicting no change gives 0.44. That supports a large change's direction, and not its size. The other quantities are unchecked. No measured shift was compared for Ho. Measured with Ti alone, in other stacks: about +0.25 V for 1 nm of its oxide (Maeng et al., Applied Physics Letters 96, 082905, 2010).", "limits": "There is no silicon channel, gate metal or fixed charge, and the layer was put at the interface by hand. The potentials have no explicit long-range electrostatics. PET-MAD's energies favour large dipoles more than r²SCAN's do, so it probably exaggerates differences between layers. The slab's free faces can set its gap. The melt's height is fixed by an assumed volume for each oxide, which the added thickness mostly repeats.", "note": "This is one small glass. Its step scatters from glass to glass by 0.6 to 1.2 V, depending on the layer, so only the mean of many is a prediction. A state's shares are as our DFT code divides it among the atoms, and another division would give other shares.", "caution": "Some of these results are doubtful; see the notes after them.", "zero_of_the_shifts": "The blank only adds HfO₂ to HfO₂, which should shift nothing, yet its vacuum step lies 0.26 ± 0.05 V from that of the stack with no layer, for an unknown cause. So the zero of these shifts is unsure by about that much, and those from the blank were mostly more negative than the measured ones. This layer's mean shift is negative from the blank and positive from the stack with no layer, so the calculation doesn't show which way it moves a threshold.", "threshold_shift_of_all_cells_V": {"mean": -0.199, "standard_error": 0.074, "cells": 127, "mean_from_the_stack_with_no_layer": 0.061}, "r2SCAN": {"vacuum_step_hafnia_less_silica_eV": -1.624, "slab_gap_eV": 3.001, "highest_filled_state_shares": {"O": 0.96, "Si": 0.04, "Hf": 0.0, "Ti": 0.0, "Ho": 0.0}, "lowest_empty_state_shares": {"O": 0.2, "Si": 0.0, "Hf": 0.03, "Ti": 0.76, "Ho": 0.01}, "threshold_shift_V": 0.255, "largest_force_left_eV_per_angstrom": 0.051, "dopants": {"Ho": {"effective_coordination_number": 5.67, "oxygen_bond_angstrom": 2.273, "share_of_its_oxygens_on_Si": 0.52, "share_of_its_oxygens_on_Hf": 0.4}, "Ti": {"effective_coordination_number": 3.86, "oxygen_bond_angstrom": 1.851, "share_of_its_oxygens_on_Si": 0.11, "share_of_its_oxygens_on_Hf": 0.44}}, "Si_O_Si_bridges": 43, "oxygens_on_one_Si": 11, "O_O_bonds": 0}, "structure_from_the_learned_potentials": {"cell_angstrom": [10.5, 10.5, 29.0], "elements": "O O Si O O O O Si Si O O Si O O O Si O O Si Si Si O O Si O O O Si O O Si Si O O O O O Si Si O O O Si Si O O Si O O Si O O O O O O O O O Si O Si Si O O O O Si Si O O Si Hf O O O Hf Hf O O O Hf O Hf O Hf Hf O O Hf Hf O O O O Hf O O O O Hf Hf O Hf Hf O O O O O O O O O Hf Hf Hf Hf O O O O O Hf O O Hf O O O O Hf O O O Hf Hf O O O Hf O O O O O Ti Ho Ho O Ho Ho O O O O O O O Ti O Ho O O Ho", "tags": "100010111010110001101101111100110011101101010001000101011110010100001000112212121111212222222122211212122112112211121222122111111112122211221221111111111111111111111", "positions_angstrom": [[10.055, 2.45, 10.697], [0.514, 7.755, 7.952], [7.578, 5.099, 5.99], [5.448, 2.96, 7.344], [10.361, 7.652, 11.624], [6.96, 9.418, 5.773], [3.691, 7.136, 13.156], [0.281, 3.292, 11.878], [2.605, 10.246, 9.966], [1.35, 4.02, 5.406], [9.931, 10.192, 10.866], [0.034, 3.964, 6.39], [1.493, 0.976, 9.982], [3.1, 3.638, 14.118], [3.249, 5.728, 5.636], [6.077, 6.374, 8.244], [7.47, 6.648, 5.416], [9.618, 6.191, 9.469], [10.347, 0.994, 9.976], [3.808, 7.034, 6.4], [6.233, 9.23, 14.952], [0.202, 4.96, 11.788], [5.039, 7.69, 5.572], [10.151, 3.449, 14.862], [4.28, 10.204, 10.138], [5.848, 7.579, 14.762], [5.998, 1.755, 10.209], [5.324, 3.085, 10.901], [6.71, 7.757, 7.677], [0.316, 5.029, 7.582], [5.24, 0.726, 9.194], [3.049, 2.445, 13.01], [4.504, 6.445, 7.774], [2.979, 3.756, 7.477], [7.722, 9.745, 14.707], [2.783, 0.978, 13.577], [10.18, 2.842, 13.31], [4.164, 3.02, 8.301], [9.836, 6.214, 11.047], [1.984, 9.318, 11.244], [4.05, 3.232, 5.153], [1.693, 6.101, 9.681], [5.555, 2.891, 5.738], [0.353, 9.194, 11.754], [9.461, 0.794, 8.584], [3.743, 1.508, 8.71], [9.966, 0.881, 7.055], [4.964, 9.994, 14.309], [0.534, 10.145, 6.742], [2.902, 4.169, 5.886], [2.411, 9.718, 8.482], [6.305, 6.255, 9.812], [6.595, 4.036, 5.226], [0.261, 8.852, 15.885], [0.008, 2.388, 6.778], [8.358, 5.873, 11.646], [6.4, 4.175, 11.434], [5.368, 5.139, 14.104], [6.134, 6.781, 12.281], [0.559, 6.25, 8.593], [9.084, 4.483, 5.825], [6.804, 5.746, 11.236], [1.488, 8.949, 7.396], [4.502, 3.799, 9.687], [8.576, 0.774, 6.245], [6.12, 1.372, 5.563], [6.996, 5.216, 7.526], [7.029, 0.372, 6.499], [5.16, 6.634, 13.548], [2.605, 8.134, 6.51], [6.599, 0.377, 8.124], [6.583, 7.89, 6.053], [1.209, 1.95, 17.55], [2.798, 9.004, 20.253], [6.407, 5.552, 23.838], [1.488, 0.304, 22.032], [4.049, 3.942, 19.759], [2.599, 9.051, 22.314], [0.563, 3.839, 18.031], [9.265, 3.802, 21.834], [8.935, 6.866, 15.004], [1.577, 5.552, 18.396], [7.936, 0.239, 18.079], [9.531, 3.695, 19.626], [3.965, 2.054, 23.803], [1.251, 8.999, 17.62], [0.013, 0.3, 23.42], [4.018, 0.304, 21.838], [9.214, 2.053, 23.794], [2.602, 2.053, 22.323], [7.849, 5.551, 22.311], [9.212, 5.556, 23.79], [6.409, 9.047, 23.839], [3.134, 2.096, 20.11], [1.156, 2.052, 23.847], [5.264, 0.298, 23.424], [4.016, 3.801, 21.839], [0.04, 8.855, 19.286], [2.586, 0.094, 18.093], [6.735, 3.799, 22.032], [4.104, 7.37, 19.764], [5.262, 7.298, 23.417], [0.415, 9.758, 13.268], [5.263, 3.8, 23.424], [7.851, 2.05, 22.316], [8.101, 5.484, 20.194], [0.16, 1.911, 19.525], [1.486, 3.802, 22.033], [5.352, 7.289, 18.053], [6.18, 5.087, 16.731], [9.263, 7.3, 21.827], [6.735, 0.3, 22.029], [0.063, 5.627, 19.763], [0.479, 6.856, 17.326], [6.87, 2.088, 18.0], [0.01, 3.801, 23.422], [6.706, 9.043, 18.482], [2.599, 5.553, 22.317], [1.155, 5.554, 23.841], [9.267, 0.305, 21.832], [7.876, 7.276, 18.299], [4.013, 7.299, 21.833], [6.408, 2.048, 23.843], [3.846, 0.19, 19.728], [8.154, 1.981, 20.093], [0.051, 0.252, 17.554], [9.409, 0.296, 19.526], [8.173, 3.786, 18.159], [5.3, 9.057, 19.891], [3.458, 6.14, 15.814], [5.771, 3.424, 18.99], [0.01, 7.301, 23.414], [8.102, 9.083, 20.151], [1.482, 7.302, 22.022], [3.965, 9.049, 23.789], [7.849, 9.05, 22.309], [6.724, 5.443, 18.595], [5.351, 0.669, 18.474], [6.733, 7.301, 22.022], [1.157, 9.048, 23.839], [9.324, 7.261, 19.726], [9.214, 9.052, 23.784], [3.964, 5.554, 23.794], [1.276, 7.283, 14.062], [3.043, 8.974, 15.986], [3.259, 4.451, 17.989], [4.087, 7.536, 16.593], [7.404, 5.368, 15.017], [2.755, 9.225, 13.682], [8.611, 3.679, 15.179], [4.302, 3.996, 15.986], [2.101, 5.487, 13.287], [5.873, 9.308, 16.581], [2.726, 5.63, 20.183], [5.274, 5.663, 19.99], [1.893, 3.11, 11.99], [0.15, 2.131, 15.74], [4.403, 2.558, 12.105], [2.91, 2.224, 16.572], [0.11, 6.915, 15.41], [2.813, 7.448, 18.123], [9.724, 10.487, 15.04], [5.815, 2.208, 16.334], [0.539, 4.846, 14.931], [4.266, 0.562, 16.322]]}, "structure_after_r2SCAN": {"cell_angstrom": [10.5, 10.5, 29.0], "elements": "O O Si O O O O Si Si O O Si O O O Si O O Si Si Si O O Si O O O Si O O Si Si O O O O O Si Si O O O Si Si O O Si O O Si O O O O O O O O O Si O Si Si O O O O Si Si O O Si Hf O O O Hf Hf O O O Hf O Hf O Hf Hf O O Hf Hf O O O O Hf O O O O Hf Hf O Hf Hf O O O O O O O O O Hf Hf Hf Hf O O O O O Hf O O Hf O O O O Hf O O O Hf Hf O O O Hf O O O O O Ti Ho Ho O Ho Ho O O O O O O O Ti O Ho O O Ho", "tags": "100010111010110001101101111100110011101101010001000101011110010100001000112212121111212222222122211212122112112211121222122111111112122211221221111111111111111111111", "positions_angstrom": [[10.049, 2.448, 10.681], [0.514, 7.755, 7.952], [7.578, 5.099, 5.99], [5.448, 2.96, 7.344], [10.378, 7.645, 11.576], [6.96, 9.418, 5.773], [3.757, 7.177, 12.857], [0.342, 3.224, 11.875], [2.608, 10.273, 9.948], [1.35, 4.02, 5.406], [9.92, 10.182, 10.83], [0.034, 3.964, 6.39], [1.479, 0.975, 9.922], [3.014, 3.587, 14.085], [3.249, 5.728, 5.636], [6.077, 6.374, 8.244], [7.47, 6.648, 5.416], [9.577, 6.212, 9.359], [10.339, 0.998, 9.97], [3.808, 7.034, 6.4], [6.206, 9.196, 14.75], [0.394, 4.877, 11.842], [5.039, 7.69, 5.572], [10.122, 3.475, 14.797], [4.284, 10.196, 10.122], [5.8, 7.539, 14.628], [6.002, 1.74, 10.202], [5.357, 3.072, 10.91], [6.71, 7.757, 7.677], [0.316, 5.029, 7.582], [5.246, 0.718, 9.192], [3.074, 2.376, 13.018], [4.504, 6.445, 7.774], [2.979, 3.756, 7.477], [7.709, 9.708, 14.567], [2.935, 0.95, 13.758], [10.181, 2.804, 13.283], [4.164, 3.02, 8.301], [10.15, 6.142, 10.888], [1.983, 9.339, 11.206], [4.05, 3.232, 5.153], [1.374, 6.133, 9.966], [5.555, 2.891, 5.738], [0.333, 9.179, 11.714], [9.461, 0.794, 8.584], [3.743, 1.508, 8.71], [9.966, 0.881, 7.055], [4.971, 9.898, 13.997], [0.534, 10.145, 6.742], [2.902, 4.169, 5.886], [2.411, 9.718, 8.482], [6.337, 6.229, 9.814], [6.595, 4.036, 5.226], [0.128, 8.835, 15.732], [0.008, 2.388, 6.778], [8.596, 5.695, 11.506], [6.49, 4.127, 11.386], [5.187, 5.12, 13.901], [6.424, 6.648, 12.32], [0.559, 6.25, 8.593], [9.084, 4.483, 5.825], [7.034, 5.666, 11.157], [1.488, 8.949, 7.396], [4.497, 3.782, 9.702], [8.576, 0.774, 6.245], [6.12, 1.372, 5.563], [6.996, 5.216, 7.526], [7.029, 0.372, 6.499], [5.178, 6.63, 13.351], [2.605, 8.134, 6.51], [6.599, 0.377, 8.124], [6.583, 7.89, 6.053], [1.168, 1.922, 17.443], [2.623, 9.001, 19.972], [6.214, 5.551, 23.569], [1.295, 0.303, 21.763], [3.893, 3.957, 19.479], [2.406, 9.05, 22.045], [0.469, 3.807, 17.891], [9.072, 3.802, 21.565], [8.864, 6.815, 14.734], [1.399, 5.552, 18.17], [7.819, 0.238, 17.8], [9.379, 3.689, 19.395], [3.772, 2.053, 23.533], [1.09, 8.984, 17.47], [-0.181, 0.3, 23.15], [3.825, 0.304, 21.569], [9.02, 2.053, 23.524], [2.409, 2.053, 22.054], [7.656, 5.55, 22.041], [9.019, 5.556, 23.52], [6.215, 9.046, 23.57], [2.947, 2.101, 19.8], [0.963, 2.051, 23.577], [5.07, 0.298, 23.154], [3.822, 3.8, 21.57], [-0.134, 8.865, 19.099], [2.474, 0.041, 17.816], [6.541, 3.799, 21.762], [3.943, 7.363, 19.494], [5.069, 7.298, 23.148], [0.436, 9.792, 13.209], [5.07, 3.799, 23.155], [7.658, 2.05, 22.047], [7.922, 5.499, 19.93], [-0.013, 1.891, 19.355], [1.292, 3.801, 21.764], [5.207, 7.287, 17.785], [6.156, 5.112, 16.418], [9.069, 7.3, 21.558], [6.542, 0.3, 21.76], [-0.107, 5.627, 19.548], [0.263, 6.866, 17.168], [6.73, 2.068, 17.734], [-0.183, 3.801, 23.153], [6.546, 9.071, 18.231], [2.406, 5.553, 22.047], [0.962, 5.554, 23.571], [9.074, 0.305, 21.562], [7.721, 7.298, 18.036], [3.82, 7.298, 21.563], [6.214, 2.047, 23.574], [3.704, 0.189, 19.447], [7.956, 1.974, 19.837], [-0.055, 0.249, 17.365], [9.24, 0.29, 19.287], [8.033, 3.78, 17.939], [5.124, 9.043, 19.63], [3.323, 6.12, 15.502], [5.562, 3.457, 18.597], [-0.183, 7.3, 23.145], [7.915, 9.091, 19.894], [1.289, 7.301, 21.753], [3.772, 9.049, 23.52], [7.656, 9.05, 22.039], [6.585, 5.449, 18.311], [5.252, 0.674, 18.265], [6.54, 7.3, 21.752], [0.964, 9.048, 23.57], [9.155, 7.251, 19.461], [9.021, 9.052, 23.515], [3.77, 5.554, 23.525], [1.289, 7.313, 13.96], [3.009, 8.965, 15.71], [3.14, 4.566, 17.73], [3.951, 7.511, 16.333], [7.338, 5.324, 14.657], [2.784, 9.167, 13.484], [8.571, 3.712, 15.065], [4.261, 3.989, 15.864], [2.218, 5.527, 13.368], [5.758, 9.375, 16.342], [2.554, 5.626, 19.932], [5.118, 5.658, 19.721], [1.901, 2.781, 11.935], [0.117, 2.156, 15.668], [4.447, 2.546, 12.132], [2.892, 2.249, 16.528], [0.01, 6.926, 15.218], [2.659, 7.439, 17.846], [9.68, 10.515, 14.918], [5.72, 2.165, 16.041], [0.516, 4.868, 14.894], [4.131, 0.579, 15.924]]}, "notes_on_the_results": {"known_limit": "Where our DFT code holds a lanthanide's 4f shell in the core, it uses pslibrary's PAW files with an added f projector. That projector was set by agreement with VASP, so a repeat in VASP isn't wholly independent. "}, "run_times": ["melt and quench of 2 cells with the learned potential PET-MAD, 64 runs (165 atoms): 2,099 to 6,058 s each on 4 vCPUs (AMD EPYC, Intel Xeon).", "r²SCAN relaxation in our DFT code, 128 runs (165 atoms): 140 to 911 s each on 16 vCPUs (AMD EPYC, Intel Xeon).", "HSE06 single point in our DFT code, 4 runs (165 atoms): 481 to 736 s each on 16 vCPUs (AMD EPYC)."]}